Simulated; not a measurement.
{"formula": "LiEuPSe4", "space_group": "Ama2", "property": "the gap and the moments in a hybrid functional", "method": {"name": "a hybrid functional, starting from the crystal as relaxed in r²SCAN+rVV10", "program": "our DFT code", "settings": {"hybrid": "r2SCANh"}, "run_in": "r²SCANh", "as_run": ["Our DFT code calculated the crystal as relaxed in r²SCAN+rVV10, with no atom moved and in its magnetic order, in r²SCANh, which has 10% exact exchange at every range, with the rest of exchange and correlation from r²SCAN."], "in_general": "Bands and any moments are made self-consistent in the hybrid from the ground state's magnetic order, with atoms held and without spin–orbit coupling. The less a crystal screens, the more exact exchange it needs. In our tests against 125 nonmagnetic solids' measured gaps, HSE06 was mostly nearer where PBE0 gave under 5 eV, which averaged 0.5 too wide. PBE0 was nearer above. Beyond 6.5 eV both fell short. Our DFT code gives the levels and the moments, and our own scripts find the band edges among them.", "caveats": ["Those differ slightly, which adds to the error of any difference between the runs, and can by itself fail a check.", "With divalent europium a hybrid's gap can depend on the code. In HSE06, on the same structures of 18 such crystals, VASP's gap was 6 to about 75% narrower than that of our DFT code, with a median of 13%. The difference was mostly about 0.2 eV, so it matters most in narrow gaps. Our DFT code is probably nearer to HSE06's own result, since its all-electron and PAW gaps agreed within 3% in three such crystals, though no independent code has confirmed that."]}, "notes": ["Our DFT code calculated the crystal as relaxed in r²SCAN+rVV10, with no atom moved and in its magnetic order, in r²SCANh, which has 10% exact exchange at every range, with the rest of exchange and correlation from r²SCAN."], "values": {"band_gap_by_r²SCANh_in_eV": 0.79}, "structure": {"cell": {"a": 9.756, "b": 9.84, "c": 7.331}, "sites": [["Li", "4a", 0, 0, 0], ["Eu", "4a", 0, 0, 0.4737], ["P", "4b", 0.25, 0.2097, 0.9842], ["Se", "4b", 0.25, 0.0231, 0.1605], ["Se", "4b", 0.25, 0.3909, 0.1619], ["Se", "8c", 0.0594, 0.209, 0.8175]], "relaxed_in": "r²SCAN+rVV10", "starting_structure": "a calculated one from the Materials Project"}, "notes_on_the_results": {"notes": ["Band gap (r²SCANh): 0.79 eV, direct. That is in the zone of the magnetic cell, which is twice as large as the crystal's primitive cell and folds its bands. r²SCAN+rVV10's own gap is 0.12 eV, and direct. With divalent europium this gap depends on the code: VASP's is usually narrower than our DFT code's.", "Moments in r²SCANh: Eu 6.89 (6.83 before) μB, with a net moment of 0.00 μB per formula unit."]}, "run_times": {"this_calculation": ["Our DFT code, r²SCANh single point (28 atoms, 12 k-points, spin-polarised): 85 s on 32 vCPUs (Intel Xeon).", "Our DFT code, r²SCANh single point with band energies, 2 runs (28 atoms, 12 k-points, spin-polarised): 98 s (bands at 5 k-points) and 3.2 min (bands at 7 k-points) on 32 vCPUs (AMD EPYC).", "Our DFT code, PBEsol+U single point (28 atoms, 4 k-points, spin-polarised): 12 s on 4 vCPUs (AMD EPYC).", "Our DFT code, r²SCANh single point (28 atoms, 12 k-points, spin-polarised): 3.4 min on 32 vCPUs (AMD EPYC).", "Together these used 5.1 vCPU-hours."]}}